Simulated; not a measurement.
{"formula": "LaGaZrO5", "space_group": "C2/c", "property": "lattice thermal conductivity", "of": {"temperature_K": 300}, "method": {"name": "harmonic phonons by finite displacements in r²SCAN", "program": "Our DFT code for the forces and phonopy 4.13 for the interpolation, with our own scripts for the force constants and sums", "known_error": "In our tests of r²SCAN, 11 of 136 crystals with a measured structure had an imaginary mode, and in 7 crystals whose lowest mode was at 20i to 73i cm⁻¹, VASP's lay within 9 cm⁻¹ of it."}, "notes": ["Wavevectors q are in the reciprocal axes of the conventional cell. After ≡ comes the shortest equivalent one.", "The remaining notes are on the crystal's structure and ground state.", "The gap in r²SCAN is typically 20 to 30% too narrow, by our tests."], "caution": "Some of these results are doubtful; see the notes after them.", "values": {"conductivity_W_per_m_K": null}, "structure": {"cell": {"a": 6.886, "b": 9.394, "c": 7.479, "beta": 112.22}, "sites": [["La", "4e", 0, 0.3339, 0.25], ["Ga", "4e", 0, 0.6803, 0.25], ["Zr", "4a", 0, 0, 0], ["O", "4e", 0, 0.0851, 0.25], ["O", "8f", 0.111, 0.2068, 0.6109], ["O", "8f", 0.1817, 0.4455, 0.9234]], "relaxed_in": "r²SCAN", "starting_structure": "a calculated one from the Alexandria database"}, "ground_state": {"method": "r²SCAN", "program": "our DFT code", "energy_above_hull_meV_per_atom": 33, "magnetic_order": "none"}, "notes_on_the_results": {"notes": ["No conductivity was calculated, since the Boltzmann equation needs every phonon to be real.", "There are imaginary modes at 4 of the 6 wavevectors that were calculated. The lowest calculated mode is 33i cm⁻¹ at the zone-boundary point q = (1, 0, 0) ≡ (0, 1, 0). It has 87% of its kinetic energy on La, and moves the atoms mostly along c. La moves furthest. So the crystal would distort at 0 K, unless zero-point motion prevents it. Heat can make such a structure stable, which harmonic phonons can't show."]}, "run_times": {"this_property": ["Our DFT code, r²SCAN single point, 31 runs (16 atoms, 4×4×4 k-mesh): 14 to 28 s each on 4 vCPUs (AMD EPYC), summing to 12 min.", "Our DFT code, r²SCAN single point, 91 runs (32 atoms, 32 k-points): 10 to 25 s each on 16 vCPUs, summing to 26 min.", "Our DFT code, r²SCAN DFPT permittivity and Born charges with their ground state (16 atoms, 45 k-points, further k-points of its own for the field's response): 15 s on 16 vCPUs (AMD EPYC).", "phonopy, phonon spectrum and thermal properties from given force constants (16 atoms): 6 s on 4 vCPUs (AMD EPYC).", "phonopy, phonon density of states from given force constants (16 atoms): 3 s on 4 vCPUs (AMD EPYC).", "Together these used 7.9 vCPU-hours."]}}